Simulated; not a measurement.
{"formula": "La2IrO5", "space_group": "I4/m", "property": "a calculation that gave no result", "of": {"calculation": "spin-polarised G₀W₀", "settings": {"start": "r²SCAN"}}, "method": {"name": "spin-polarised G₀W₀, for the crystal as relaxed in r²SCAN", "program": "VASP 6.6.1"}, "notes": ["The remaining notes are on the crystal's structure and ground state.", "The magnetic orders were compared without spin–orbit coupling, which is strong on Ir, and can change which is lowest.", "r²SCAN can choose the wrong magnetic order, or give one to a crystal that really has none."], "caution": "The crystal's structure or ground state is in some doubt; see the notes after the results.", "structure": {"cell": {"a": 9.074, "c": 5.841}, "sites": [["La", "8h", 0.1072, 0.3199, 0], ["Ir", "4e", 0, 0, 0.2658], ["O", "4d", 0, 0.5, 0.25], ["O", "16i", 0.0943, 0.8107, 0.2454]], "relaxed_in": "r²SCAN", "starting_structure": "a calculated one from the Open Quantum Materials Database"}, "ground_state": {"method": "r²SCAN", "program": "our DFT code", "energy_above_hull_meV_per_atom": 28, "magnetic_order": "antiferromagnetic", "kind_of_order_is_decided_in_this_method": false}, "notes_on_the_results": {"notes": ["In so large a cell the basis's effect is found with parallel spins, and with those r²SCAN+U left no gap.", "The remaining notes are on the crystal's structure and ground state.", "The magnetic order is undecided, since the states that were compared may fill their orbitals differently.", "A distortion to a lower symmetry strains the crystal by up to 1.3% and shifts atoms by up to 0.04 Å, which is averaged out in the structure that is given.", "The ground state's band edges weren't searched for again with spin–orbit coupling, so its gap with that may be too wide.", "Without a U, the gap in r²SCAN of a compound with moments on an open d shell can be several times too narrow."]}, "run_times": {"this_calculation": ["VASP, ground state for G₀W₀, unfinished, 2 runs (16 atoms, 3 k-points): 93 s to 1.7 min each on 16 vCPUs (AMD EPYC)."]}}